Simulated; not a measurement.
{"material": "amorphous Al₂SiO₅", "defect": "C in place of O", "method": "These results are calculated by density functional theory, in the hybrid HSE06 unless a key names another functional. The film is modelled by 6 periodic cells, with no surface, which were chosen from 8 for a low energy, a wide gap and few dangling bonds. First the learned potential PET-MAD-S 1.6 quenched them from the melt at about 70 K/ps, with springs to keep hot anions from pairing. r²SCAN then aged each by keeping whichever of over 100 local disturbances lowered it, and r²SCAN+rVV10 relaxed it to zero stress. Plain r²SCAN then relaxed its atoms once more. Each site is a random O atom of a cell. The film only relaxes about the defect, and isn't melted or annealed with it, so an impurity that was there during growth may be bonded otherwise. Our plane-wave PAW DFT code relaxed each charge at fixed volume and spin, first in r²SCAN (500 eV) from distorted starts and from the neighbouring charges' structures, and then in HSE06 (450 eV) from the best of those, at the k-point (¼, ¼, ¼), with Γ too for the band edges. Spin–orbit coupling and zero-point motion are left out. Charged cells have Kumagai and Oba's correction, and vertical levels that of Gake et al., both in our own code, with the film's dielectric constants from perturbation theory in r²SCAN, at Γ in one to three of its cells.", "known_error": "In our tests, mostly on vacancies, H and main-group guests in oxides and nitrides, a site's thermodynamic level in HSE06 moved by 0.05 eV in VASP at the same structures (root mean square), by 0.2 in a cell four times as large, and by 0.2 with 60% more starts, which moved a mean of six sites by 0.1. Most hardly moved, and a few by 1 eV or more. Those starts moved HSE06's vertical levels by 0.4 eV, and formation energies in both HSE06 and r²SCAN by 0.2, apart from two sites in Si₃N₄. Where we compared them, HSE06's gaps of such cells lay from about 1.5 eV under measured ones (SiO₂ and AlN) to about 1 over (Nb₂O₅), so whether a level near an edge is in a real film's gap isn't settled.", "check_against_measurements": "In HSE06, eleven vertical levels in amorphous oxides were 0.9 eV from measured absorption, photoemission and detrapping energies (root mean square), which misses our bar of 0.6, though an absorption also has the attraction that these leave out. The error in a change was 1.2 eV, against 2.1 for predicting none. HSE06's thermodynamic levels in two silicate glasses failed against redox potentials in melts: under 80% of pairs were in order, and changes were worse than predicting none. A melt compensates each charge and these cells don't, and the errors follow the defect's charge, by about 1 eV for each unit.", "warnings": ["Some of these results are doubtful; see the notes after them."], "definitions": "A level is the Fermi level at which two relaxed charges are equal in energy, whatever barrier lies between them. A vertical level keeps the atoms of its first charge, and has no attraction between electron and hole. Each method's edges are its own highest filled and lowest empty levels of the same cell with nothing added. They can be tail states, and they and the film's own traps can lie on the miscoordinated atoms that a fast quench leaves. U is the level at which a charge gains an electron less that at which it loses one. It is given only at sites where every carrier is on or beside the defect, so its mean needn't be the difference of the mean levels. A carrier counts as spread if under about half of it lies in a sphere of 15 atoms' volume. So small a cell can't hold a shallow, hydrogen-like state. A state with no unpaired electron is spin-restricted. Each method has its own state of each charge, which is the lowest that it found, except that one with a spread carrier has to be 0.7 eV lower to count, and one with a carrier trapped elsewhere 0.5 eV. Charges that weren't tried can be lower, as the film itself can trap further carriers. A bond is any contact within 0.45 Å of the covalent radii's sum that no third atom bridges at over 80°. Formation energies have the Fermi level at the method's own valence edge, and exchange atoms with graphite and O₂ molecules. They leave out what the glass itself gained, where undoing the defect shows a gain. An atom's spin or share is that in its Voronoi cell.", "charges_tried": ["+2", "+1", "0", "−1", "−2"], "site": "5 of 6", "place_angstrom": [5.79, 8.08, 9.75], "bonds_of_the_O_that_was_there_in_r2scan": "Al at 1.75, Al at 1.78, Al at 1.83 Å", "the_host_cells_atoms_by_number_of_bonds_in_r2scan": {"Al": {"4": 16, "5": 10, "6": 2}, "O": {"2": 27, "3": 42, "4": 1}, "Si": {"4": 12, "5": 2}}, "structure_before_relaxing_made_from_the_r2scan_host": {"lattice_angstrom": [[11.009, -0.311, -0.228], [-0.307, 11.011, 0.206], [-0.23, 0.211, 10.823]], "positions_angstrom": {"Al1": [6.0, 6.7, 10.81], "Al2": [8.06, 6.81, 1.91], "Al3": [0.37, 4.8, 1.29], "Al4": [4.64, 6.06, 7.25], "Al5": [0.9, 2.07, 6.9], "Al6": [4.63, 9.27, 8.98], "Al7": [7.12, 8.75, 8.77], "Al8": [1.11, 8.43, 4.56], "Al9": [6.62, 0.71, 7.56], "Al10": [6.3, 3.85, 6.67], "Al11": [0.59, 6.85, 8.9], "Al12": [0.05, 7.91, 0.75], "Al13": [3.4, 9.08, 6.55], "Al14": [-0.31, 6.62, 5.74], "Al15": [2.68, 6.53, 0.57], "Al16": [4.84, 7.39, 2.57], "Al17": [1.22, 1.0, 9.64], "Al18": [4.71, 1.25, 10.15], "Al19": [0.21, 3.63, 4.38], "Al20": [6.1, 2.86, 4.04], "Al21": [9.0, 5.83, 9.9], "Al22": [4.12, 9.52, 1.2], "Al23": [1.09, 2.27, 1.63], "Al24": [0.47, 10.27, 6.88], "Al25": [3.29, 3.5, 5.77], "Al26": [4.14, 1.19, 2.29], "Al27": [9.71, 8.65, 3.17], "Al28": [2.98, 5.96, 4.7], "O29": [5.08, 4.39, 8.02], "O30": [6.64, 10.28, 4.28], "O31": [3.37, 5.22, 1.55], "O32": [9.57, 10.31, 3.63], "O33": [1.33, 3.64, 0.29], "O34": [3.64, 7.84, 1.3], "O35": [0.73, 3.86, 2.71], "O36": [11.27, 4.82, 8.83], "O37": [3.42, 10.2, 7.92], "O38": [9.53, 7.81, 12.54], "O39": [-0.74, 7.38, 10.05], "O40": [7.59, 7.9, 7.38], "O41": [7.44, 3.87, 5.0], "O42": [5.1, 1.23, 8.37], "O43": [0.92, 9.38, 3.14], "O44": [0.21, 7.14, 7.27], "O45": [4.15, 7.03, 4.07], "O46": [3.03, 1.08, 9.53], "O47": [4.92, 1.11, 3.83], "O48": [6.05, 10.01, 8.21], "O49": [10.23, 1.93, 3.92], "O50": [1.41, 6.71, 4.77], "O51": [5.23, 3.67, 2.74], "O52": [3.39, 5.31, 6.29], "O53": [10.36, 1.86, 0.96], "O54": [8.44, 0.55, 7.99], "O55": [6.32, 5.76, 6.58], "O56": [4.77, 2.99, 10.34], "O57": [8.71, 6.09, 5.76], "O58": [4.83, 5.66, 10.19], "O59": [2.82, 4.45, 9.2], "O60": [7.4, 10.8, 1.78], "O61": [1.57, 0.4, 7.8], "O62": [1.4, 3.33, 5.67], "O63": [1.69, 9.21, 6.05], "O64": [8.33, 5.56, 3.1], "O65": [8.27, 5.51, 8.35], "O66": [9.5, 4.51, 11.1], "O67": [4.2, 7.79, 7.51], "O68": [3.07, 4.32, 4.02], "O69": [7.25, 2.01, 3.01], "O70": [2.05, 7.24, 9.79], "O71": [1.07, 2.61, 8.75], "O72": [1.05, 0.82, 2.86], "O73": [1.0, 6.44, 1.28], "O74": [7.39, 2.65, 7.45], "O75": [6.27, 0.85, 5.9], "O76": [1.58, 0.84, 0.61], "O77": [9.24, 2.78, 9.27], "O78": [4.27, 9.83, 5.28], "O79": [5.08, 3.29, 5.51], "O80": [0.28, 11.6, 5.72], "O81": [7.87, 8.38, 2.93], "O82": [10.21, 4.68, 4.69], "O83": [-0.73, 11.54, 9.81], "O84": [3.08, 2.0, 6.83], "O85": [10.14, 2.19, 6.81], "O86": [8.45, 9.37, 9.63], "O87": [7.81, 2.2, 0.4], "O88": [6.2, 6.7, 1.74], "O89": [7.98, 6.28, 0.12], "O90": [10.38, 7.8, 4.56], "O91": [9.98, 9.68, 7.44], "O92": [5.42, 9.14, 2.36], "O93": [0.95, 9.41, 0.73], "O94": [3.01, 2.53, 2.1], "O95": [3.02, 10.62, 2.09], "O96": [5.51, 1.0, 1.14], "O97": [4.38, 10.29, 10.47], "Si98": [3.69, 4.0, 2.53], "Si99": [7.77, 6.37, 7.09], "Si100": [7.14, 1.33, 1.6], "Si101": [8.93, 2.17, 7.82], "Si102": [6.91, 9.68, 2.84], "Si103": [8.55, 4.94, 4.53], "Si104": [4.4, 4.27, 9.52], "Si105": [9.3, 10.37, 8.72], "Si106": [1.29, 10.52, 1.91], "Si107": [3.41, 0.83, 7.93], "Si108": [1.3, 4.02, 9.49], "Si109": [9.34, 2.64, 0.05], "Si110": [5.34, 10.96, 4.97], "Si111": [10.85, 0.48, 3.82], "C112": [5.79, 8.08, 9.75]}}, "gap_in_hse06_ev": 5.68, "gap_in_r2scan_ev": 4.56, "levels": [{"charges": "+2/+1", "above_valence_edge_in_hse06_ev": 2.79, "below_conduction_edge_in_hse06_ev": 2.89, "above_valence_edge_in_r2scan_ev": 1.9}, {"charges": "+1/0", "above_valence_edge_in_hse06_ev": 2.9, "below_conduction_edge_in_hse06_ev": 2.78, "above_valence_edge_in_r2scan_ev": 2.2, "notes_on_hse06": ["Here neither charge is the lowest anywhere in the gap."]}, {"charges": "0/−1", "above_valence_edge_in_hse06_ev": 2.56, "below_conduction_edge_in_hse06_ev": 3.12, "above_valence_edge_in_r2scan_ev": 1.58}, {"charges": "−1/−2", "above_valence_edge_in_hse06_ev": 2.95, "below_conduction_edge_in_hse06_ev": 2.73, "above_valence_edge_in_r2scan_ev": 2.22}, {"charges": "+1/−1", "above_valence_edge_in_hse06_ev": 2.73, "below_conduction_edge_in_hse06_ev": 2.95, "above_valence_edge_in_r2scan_ev": 1.89}, {"charges": "+2/−1", "above_valence_edge_in_hse06_ev": 2.75, "below_conduction_edge_in_hse06_ev": 2.93, "above_valence_edge_in_r2scan_ev": 1.89}], "vertical_levels": [{"from_charge": "+2", "to_charge": "+1", "above_valence_edge_in_hse06_ev": 4.66, "below_conduction_edge_in_hse06_ev": 1.02}, {"from_charge": "+1", "to_charge": "+2", "above_valence_edge_in_hse06_ev": -0.25, "below_conduction_edge_in_hse06_ev": 5.93, "notes_on_hse06": ["Here it lies within the valence band."]}, {"from_charge": "+1", "to_charge": "0", "above_valence_edge_in_hse06_ev": 4.65, "below_conduction_edge_in_hse06_ev": 1.04}, {"from_charge": "0", "to_charge": "+1", "above_valence_edge_in_hse06_ev": -0.19, "below_conduction_edge_in_hse06_ev": 5.87, "notes_on_hse06": ["Here it lies within the valence band."]}, {"from_charge": "0", "to_charge": "−1", "above_valence_edge_in_hse06_ev": 4.12, "below_conduction_edge_in_hse06_ev": 1.56}, {"from_charge": "−1", "to_charge": "−2", "above_valence_edge_in_hse06_ev": 4.37, "below_conduction_edge_in_hse06_ev": 1.31}, {"from_charge": "−2", "to_charge": "−1", "above_valence_edge_in_hse06_ev": 1.65, "below_conduction_edge_in_hse06_ev": 4.03}], "u_by_charge_in_hse06_ev": {"+1": 0.11, "0": -0.35, "−1": 0.39}, "states_in_hse06": [{"charge": "+2", "unpaired_electrons": 0, "carriers": "on or beside the defect", "lowest_of_the_charges_tried_at_fermi_levels": "below 2.75 eV", "formation_energy_in_r2scan_ev": 5.3, "correction_included_in_hse06_ev": 0.74, "bonds_of_the_added_C": "O at 1.27, Al at 2.05, Al at 2.15 Å", "new_bonds_between_anions": ["O97–C112 at 1.28 Å"], "other_minima": [{"uncorrected_energy_over_this_in_hse06_ev": 0.06, "unpaired_electrons": 0}], "unpaired_electrons_tried_in_either_method": [0, 2], "starts": {"HSE06": 2, "r²SCAN": 15}, "largest_force_ev_per_angstrom": 0.027, "relaxed_positions_of_atoms_that_moved_over_0.15_angstrom": {"Al1": [5.44, 6.59, 10.94], "Al2": [7.74, 6.82, 2.0], "Al4": [4.81, 6.15, 7.27], "Al5": [0.97, 2.12, 6.74], "Al6": [5.15, 9.24, 8.16], "Al7": [8.0, 8.98, 7.66], "Al9": [6.9, 0.76, 7.48], "Al10": [6.25, 3.43, 6.36], "Al11": [0.39, 6.84, 8.93], "Al12": [-0.06, 7.92, 0.86], "Al13": [3.52, 8.92, 5.97], "Al15": [2.55, 6.66, 0.54], "Al16": [4.48, 7.26, 2.93], "Al17": [1.35, 0.91, 9.71], "Al18": [4.94, 1.5, 9.99], "Al20": [6.11, 2.99, 3.69], "Al21": [8.7, 5.89, 10.13], "Al22": [4.05, 9.39, 1.52], "Al24": [0.41, 9.98, 6.92], "Al25": [3.51, 3.4, 6.18], "Al26": [4.14, 1.34, 2.1], "Al27": [9.53, 8.6, 3.25], "Al28": [2.92, 6.04, 4.82], "O29": [4.77, 3.47, 7.59], "O30": [6.63, 10.51, 4.42], "O31": [3.87, 5.36, 0.72], "O33": [1.32, 3.75, 0.19], "O34": [3.34, 7.81, 1.65], "O36": [11.34, 4.78, 8.54], "O37": [3.71, 10.15, 7.65], "O38": [9.33, 7.84, 12.56], "O39": [-0.92, 7.3, 10.2], "O40": [7.36, 7.48, 7.33], "O41": [7.41, 3.72, 4.83], "O42": [5.87, 0.71, 8.83], "O43": [1.1, 9.36, 3.22], "O44": [-0.06, 7.39, 7.35], "O45": [3.68, 7.63, 4.55], "O46": [3.29, 0.91, 9.42], "O47": [5.04, 1.34, 3.6], "O48": [6.57, 9.96, 7.35], "O49": [10.45, 1.9, 4.02], "O50": [1.26, 6.54, 4.92], "O51": [5.46, 3.89, 2.34], "O52": [3.55, 5.32, 6.29], "O54": [8.68, 0.7, 8.0], "O55": [6.32, 5.29, 6.72], "O56": [4.9, 3.22, 10.2], "O57": [8.71, 5.8, 5.88], "O58": [5.0, 5.7, 9.07], "O59": [2.8, 4.36, 8.98], "O60": [7.22, 10.66, 1.85], "O61": [1.59, -0.14, 8.04], "O62": [1.67, 3.4, 5.59], "O64": [8.2, 5.62, 3.18], "O65": [8.3, 5.34, 8.54], "O67": [4.52, 7.88, 7.1], "O68": [3.55, 5.47, 3.24], "O69": [7.32, 2.07, 2.78], "O70": [1.84, 7.32, 9.79], "O71": [1.15, 2.45, 8.73], "O74": [7.57, 2.7, 7.36], "O75": [6.11, 1.25, 5.96], "O76": [1.75, 0.92, 0.64], "O77": [9.45, 2.83, 9.27], "O78": [4.15, 10.27, 5.15], "O79": [4.94, 3.4, 5.09], "O80": [0.31, 11.5, 5.88], "O81": [7.72, 8.38, 3.14], "O83": [-0.61, 11.42, 9.98], "O84": [2.91, 1.69, 6.84], "O85": [10.3, 2.38, 6.76], "O86": [8.28, 9.38, 9.35], "O87": [7.91, 1.97, 0.23], "O88": [5.87, 6.71, 1.94], "O89": [7.52, 6.26, 0.22], "O91": [9.73, 9.68, 7.41], "O92": [5.26, 9.07, 2.73], "O93": [0.84, 9.45, 0.83], "O94": [3.16, 2.86, 1.98], "O96": [5.5, 1.03, 0.94], "O97": [4.56, 9.51, 10.72], "Si98": [3.98, 4.35, 2.06], "Si99": [7.73, 5.96, 7.21], "Si100": [7.15, 1.23, 1.47], "Si101": [9.1, 2.33, 7.79], "Si102": [6.75, 9.69, 3.05], "Si104": [4.38, 4.16, 9.05], "Si105": [9.3, 10.49, 8.88], "Si107": [3.15, 0.42, 7.85], "Si110": [5.31, 11.3, 4.95], "Si111": [10.98, 0.42, 3.9], "C112": [5.03, 8.52, 10.07]}}, {"charge": "+1", "unpaired_electrons": 1, "carriers": "on or beside the defect", "formation_energy_in_r2scan_ev": 7.19, "correction_included_in_hse06_ev": 0.26, "bonds_of_the_added_C": "O at 1.45, Al at 1.98, Al at 2.03, Al at 2.12 Å", "new_bonds_between_anions": ["O97–C112 at 1.45 Å"], "atoms_with_most_spin": [{"atom": "C112", "spin": 0.68}, {"atom": "O97", "spin": 0.14, "from_the_added_atom_angstrom": 1.4, "bonds": "C at 1.45, Al at 1.81, Al at 1.94 Å"}], "unpaired_electrons_tried_in_either_method": [1, 3], "starts": {"HSE06": 1, "r²SCAN": 22}, "largest_force_ev_per_angstrom": 0.048, "relaxed_positions_of_atoms_that_moved_over_0.15_angstrom": {"Al1": [5.48, 6.54, 11.01], "Al2": [7.79, 6.8, 1.98], "Al4": [4.76, 6.18, 7.3], "Al5": [1.04, 2.06, 6.85], "Al6": [4.62, 9.19, 8.46], "Al7": [7.03, 8.76, 8.91], "Al10": [6.29, 3.65, 6.44], "Al11": [0.39, 6.85, 8.93], "Al13": [3.47, 8.93, 5.97], "Al15": [2.56, 6.63, 0.5], "Al16": [4.51, 7.35, 2.86], "Al18": [4.78, 1.66, 10.03], "Al20": [6.11, 2.97, 3.76], "Al21": [8.74, 5.85, 10.07], "Al22": [4.04, 9.39, 1.21], "Al25": [3.52, 3.51, 6.19], "Al26": [4.12, 1.31, 2.1], "Al27": [9.51, 8.63, 3.21], "Al28": [2.92, 6.1, 4.75], "O29": [4.79, 3.76, 7.63], "O31": [3.91, 5.34, 0.72], "O34": [3.37, 7.81, 1.54], "O37": [3.46, 10.19, 7.67], "O38": [9.36, 7.84, 12.54], "O39": [-0.92, 7.32, 10.17], "O40": [7.33, 7.64, 7.64], "O43": [1.13, 9.4, 3.14], "O44": [0.04, 7.2, 7.3], "O45": [3.77, 7.65, 4.51], "O46": [3.18, 0.95, 9.61], "O47": [5.01, 1.32, 3.58], "O48": [6.14, 9.99, 8.04], "O49": [10.4, 1.93, 3.97], "O50": [1.27, 6.61, 4.81], "O51": [5.45, 3.87, 2.42], "O52": [3.53, 5.39, 6.22], "O55": [6.33, 5.5, 6.7], "O56": [4.85, 3.35, 10.26], "O58": [5.02, 5.81, 9.14], "O59": [2.77, 4.52, 9.04], "O60": [7.25, 10.72, 1.74], "O61": [1.64, 0.29, 7.91], "O62": [1.64, 3.42, 5.63], "O65": [8.31, 5.36, 8.47], "O67": [4.3, 7.89, 7.22], "O68": [3.5, 5.46, 3.2], "O69": [7.31, 2.07, 2.81], "O70": [1.86, 7.35, 9.76], "O75": [6.19, 1.05, 5.87], "O78": [4.11, 10.23, 5.11], "O79": [5.01, 3.38, 5.19], "O80": [0.42, 11.59, 5.77], "O81": [7.71, 8.4, 3.01], "O87": [7.86, 2.05, 0.22], "O88": [5.92, 6.65, 1.99], "O89": [7.57, 6.2, 0.22], "O92": [5.26, 9.11, 2.45], "O94": [3.17, 2.84, 1.97], "O95": [3.07, 10.7, 1.92], "O96": [5.5, 1.08, 0.9], "O97": [4.51, 9.46, 10.37], "Si98": [3.98, 4.34, 2.07], "Si99": [7.74, 6.18, 7.23], "Si102": [6.74, 9.68, 2.87], "Si104": [4.35, 4.31, 9.11], "Si110": [5.29, 11.21, 4.87], "Si111": [11.0, 0.47, 3.86], "C112": [5.37, 8.32, 10.14]}}, {"charge": "0", "unpaired_electrons": 0, "carriers": "on or beside the defect", "formation_energy_in_r2scan_ev": 9.4, "bonds_of_the_added_C": "Al at 1.91, Al at 1.94, Al at 2.01 Å", "other_minima": [{"uncorrected_energy_over_this_in_hse06_ev": 0.07, "unpaired_electrons": 0}, {"uncorrected_energy_over_this_in_hse06_ev": 0.11, "unpaired_electrons": 2}], "unpaired_electrons_tried_in_either_method": [0, 2], "starts": {"HSE06": 3, "r²SCAN": 25}, "largest_force_ev_per_angstrom": 0.028, "relaxed_positions_of_atoms_that_moved_over_0.15_angstrom": {"Al1": [6.01, 6.59, 10.99], "Al6": [4.6, 9.5, 9.05], "Al7": [7.04, 8.72, 8.56], "O40": [7.52, 7.94, 7.12], "O58": [4.94, 5.65, 10.07], "O65": [8.21, 5.67, 8.42], "O67": [4.2, 7.7, 7.37], "O86": [8.36, 9.3, 9.48], "O88": [6.19, 6.63, 1.9], "O89": [7.98, 6.22, 0.29], "O97": [4.41, 10.43, 10.56], "C112": [5.61, 8.03, 9.79]}}, {"charge": "−1", "unpaired_electrons": 1, "carriers": "on or beside the defect", "lowest_of_the_charges_tried_at_fermi_levels": "above 2.75 eV and below 2.95 eV", "formation_energy_in_r2scan_ev": 10.98, "correction_included_in_hse06_ev": 0.18, "bonds_of_the_added_C": "Al at 2.01, Al at 2.01, Al at 2.12, Al at 2.14 Å", "atoms_with_most_spin": [{"atom": "C112", "spin": 0.71}], "other_minima": [{"uncorrected_energy_over_this_in_hse06_ev": 0.17, "unpaired_electrons": 1}], "unpaired_electrons_tried_in_either_method": [1], "starts": {"HSE06": 2, "r²SCAN": 23}, "largest_force_ev_per_angstrom": 0.028, "relaxed_positions_of_atoms_that_moved_over_0.15_angstrom": {"Al1": [6.06, 6.45, 10.68], "Al4": [4.63, 6.14, 7.53], "Al7": [7.01, 8.56, 8.71], "Al10": [6.15, 3.75, 6.88], "Al13": [3.31, 9.07, 6.36], "Al14": [-0.14, 6.61, 5.71], "Al15": [2.62, 6.6, 0.7], "Al18": [4.56, 1.03, 10.24], "Al22": [4.08, 9.56, 1.39], "Al26": [4.28, 1.54, 2.26], "Al28": [3.27, 6.17, 5.14], "O29": [5.14, 4.08, 8.31], "O34": [3.57, 7.88, 1.46], "O37": [3.43, 10.05, 7.86], "O38": [9.51, 7.97, 12.46], "O40": [7.43, 7.84, 7.23], "O41": [7.48, 3.91, 4.81], "O42": [5.03, 1.11, 8.48], "O43": [1.06, 9.42, 3.11], "O45": [4.45, 6.76, 4.02], "O46": [2.94, 0.67, 9.52], "O48": [6.03, 9.96, 8.44], "O50": [1.59, 6.76, 4.85], "O51": [5.06, 3.42, 2.71], "O52": [3.5, 5.07, 6.56], "O55": [6.28, 5.57, 6.74], "O56": [4.15, 2.68, 10.51], "O58": [5.27, 4.96, 10.71], "O59": [2.92, 4.64, 9.41], "O64": [8.45, 5.64, 2.99], "O67": [3.81, 7.44, 6.56], "O68": [3.13, 4.44, 4.2], "O71": [1.22, 2.61, 8.82], "O75": [6.1, 0.64, 6.05], "O78": [4.13, 9.86, 5.1], "O86": [8.38, 9.2, 9.52], "O88": [6.25, 6.8, 1.55], "O90": [10.45, 7.72, 4.45], "O94": [2.86, 2.62, 2.25], "O95": [3.06, 10.84, 2.06], "O97": [4.4, 10.17, 10.62], "Si98": [3.56, 4.08, 2.68], "Si104": [4.41, 4.04, 9.75], "Si107": [3.35, 0.69, 7.92], "C112": [5.25, 7.41, 9.11]}}, {"charge": "−2", "unpaired_electrons": 0, "lowest_of_the_charges_tried_at_fermi_levels": "above 2.95 eV", "formation_energy_in_r2scan_ev": 13.2, "correction_included_in_hse06_ev": 0.89, "bonds_of_the_added_C": "Al at 1.93, Al at 1.94, Al at 2.00, Al at 2.00 Å", "unpaired_electrons_tried_in_either_method": [0], "starts": {"HSE06": 1, "r²SCAN": 8}, "largest_force_ev_per_angstrom": 0.046, "relaxed_positions_of_atoms_that_moved_over_0.15_angstrom": {"Al1": [5.96, 6.49, 10.65], "Al4": [4.69, 6.33, 7.54], "Al7": [6.93, 8.48, 8.52], "Al10": [6.14, 3.75, 6.92], "Al13": [3.31, 9.14, 6.36], "Al15": [2.6, 6.63, 0.7], "Al18": [4.57, 1.01, 10.24], "Al22": [4.09, 9.58, 1.36], "Al26": [4.33, 1.63, 2.16], "Al28": [3.28, 6.2, 5.17], "O29": [5.19, 3.86, 8.38], "O31": [3.35, 5.33, 1.66], "O34": [3.54, 7.92, 1.45], "O36": [11.44, 4.81, 8.74], "O38": [9.47, 8.01, 12.45], "O40": [7.53, 7.87, 7.03], "O41": [7.51, 3.9, 4.74], "O42": [5.04, 1.11, 8.49], "O43": [1.23, 9.45, 3.13], "O45": [4.43, 6.8, 4.03], "O46": [2.94, 0.69, 9.53], "O50": [1.59, 6.76, 4.87], "O51": [5.07, 3.46, 2.69], "O52": [3.59, 5.13, 6.61], "O55": [6.3, 5.56, 6.78], "O56": [4.14, 2.65, 10.63], "O58": [5.35, 4.91, 10.74], "O59": [2.97, 4.59, 9.45], "O64": [8.48, 5.66, 2.97], "O65": [8.41, 5.62, 8.28], "O67": [3.8, 7.51, 6.51], "O68": [3.15, 4.47, 4.22], "O71": [1.22, 2.6, 8.83], "O75": [6.1, 0.74, 6.0], "O78": [4.09, 9.96, 5.1], "O83": [-0.77, 11.33, 9.76], "O86": [8.31, 9.14, 9.38], "O88": [6.2, 6.8, 1.57], "O90": [10.46, 7.71, 4.42], "O91": [9.9, 9.67, 7.3], "O94": [2.86, 2.66, 2.24], "O95": [3.09, 10.9, 1.98], "O96": [5.67, 0.93, 1.12], "O97": [4.43, 10.18, 10.6], "Si98": [3.57, 4.12, 2.69], "Si104": [4.46, 3.99, 9.8], "Si105": [9.2, 10.23, 8.63], "Si108": [1.44, 4.05, 9.54], "C112": [5.32, 7.44, 9.09]}}], "notes_on_the_results": {"warnings": ["HSE06 often shares a hole between two O in silica, as at five of our six sites of Al there, where spin resonance finds it on one."]}}